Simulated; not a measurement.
{"formula": "CsCl", "space_group": "Pm-3m", "property": "relaxed structure and ground state", "method": {"name": "RPBE", "program": "dft", "in_general": "The crystal is relaxed with density functional theory in a plane-wave PAW code, using RPBE, a GGA functional, with spin. DFT starts from a learned potential's guess (PET-MAD or PET-OMat) where that lies near the starting structure, and from the starting structure too where the guess goes far. A few collinear magnetic orders are tried wherever a moment survives, and the relaxation keeps the starting symmetry unless such an order lowers it. All this is at 0 K, for perfectly ordered crystals, without zero-point energy, spin–orbit coupling, a Hubbard U or long-range dispersion forces."}, "values": {"volume_Å3_per_atom": 42.15, "density_g_per_cm3": 3.32, "formation_energy_eV_per_atom": -1.883, "band_gap_eV": 4.83, "least_direct_gap_eV": 4.83, "magnetic_order": "none"}, "structure": {"cell": {"a": 4.385}, "sites": [["Cs", "1a", 0, 0, 0], ["Cl", "1b", 0.5, 0.5, 0.5]], "relaxed_in": "RPBE", "starting_structure": "a measured one from the Crystallography Open Database", "before_relaxation": {"space_group": "Pm-3m", "cell": {"a": 4.115}, "sites": [["Cs", "1a", 0, 0, 0], ["Cl", "1b", 0.5, 0.5, 0.5]]}}, "measured": ["Measured at an unlisted temperature: a = 4.123 Å (Wyckoff, Crystal Structures, volume 1, 1963; COD 9008789). The relaxed volume is 20.3% larger.", "The calculation began from the structure of COD 9009743 (the Crystallography Open Database).", "That cell is probably in kX units, and so 0.2% too short, which makes its volume 0.6% too small."], "notes_on_the_results": {"notes": ["Relaxed CsCl: space group Pm-3m, 2 atoms in the primitive cell, 42.15 Å³ per atom, 3.32 g/cm³", "Neighbours: Cs has 8 Cl at 3.80 Å [CsCl₈ cube]. Cl has 8 Cs at 3.80 Å.", "Formation energy: −1.883 eV per atom, from bcc Cs (space group Im-3m) and Cl₂ molecules.", "Magnetism: no moments survive from a start with parallel spins.", "Band gap (RPBE): 4.83 eV, direct, at Γ. The valence bands are as high at M, to within 0.01 eV."]}, "run_times": {"this_calculation": ["RPBE single point (2 atoms, 128 k-points, spin-polarised): 2 s on 4 vCPUs (Intel Xeon).", "RPBE relaxation, 2 runs (2 atoms): 3 s (128 k-points, 6 steps) and 8 s (500 k-points, 2 steps) on 4 vCPUs (Intel Xeon).", "RPBE single point with band energies, 2 runs (2 atoms, 108 k-points): 2 s (bands at 48 k-points) and 2 s (bands at 12 k-points) on 4 vCPUs (Intel Xeon).", "Together these used 68 vCPU-seconds."]}}